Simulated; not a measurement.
{"formula": "WMoSe4", "space_group": "P-6m2", "property": "point defect", "of": {"defect": "Se on W's site"}, "method": {"name": "DD-RSH-CAM supercell at one k-point, with the atoms held where r²SCAN+rVV10 left them after a search in PBEsol, and corrected for its size", "program": "VASP 6.6.1, with our DFT code for the band gap and the permittivities, and pydefect 0.10.1 for the correction", "known_error": "This sort of defect wasn't checked systematically, but donors' levels deeper than 0.1 eV were 0.4 eV from measured ones on average, and anion vacancies' 0.2 eV."}, "notes": ["Charges from +2 to −2 were calculated, in a supercell of 54 atoms whose images lie 9.9 Å apart. There, at one mean-value k-point, away from Γ, VASP relaxed 18 defect structures with PBEsol, and then, with r²SCAN+rVV10, the best at each charge that the defect held. A relaxation stops, often at its first step in the second functional, once it is predicted to gain under 4 meV more in the first or 8 meV in the second, and that gain is counted. One that runs out of steps may have up to 50 meV left. The size correction (after Kumagai and Oba) uses a static permittivity of 6.6 to 15.5 by axis.", "Only the nearest neighbours are listed, so longer bonds may be left out."], "caution": "Some of these results are doubtful; see the notes after them.", "structure": {"cell": {"a": 3.305, "c": 13.125}, "sites": [["W", "1a", 0, 0, 0], ["Mo", "1d", "1/3", "2/3", 0.5], ["Se", "2h", "1/3", "2/3", 0.1267], ["Se", "2i", "2/3", "1/3", 0.3737]], "relaxed_in": "r²SCAN+rVV10", "starting_structure": "a calculated one from the Open Quantum Materials Database"}, "values": {"host_band_gap_eV": 1.42, "stable_charges": [0, -1], "further_charges_may_be_stable": true, "transition_levels": [{"charges": "0/-1", "above_valence_band_eV": 0.97, "below_conduction_band_eV": 0.45}]}, "ground_state": {"method": "r²SCAN+rVV10", "program": "our DFT code", "energy_above_hull_meV_per_atom": 3, "magnetic_order": "none"}, "notes_on_the_results": {"notes": ["VASP then ran DD-RSH-CAM on five of the defect's structures and on the perfect cell, with the atoms held. Those are the states that were stable in r²SCAN or might become so, and the hybrid hasn't tested any other charge. The valence-band top is the perfect cell's highest level, moved by r²SCAN's step from its k-point to the true top, and the gap of 1.4 eV is DD-RSH-CAM's by our DFT code. These values leave out spin–orbit coupling, which narrows the ground state's gap by 0.07 eV. DD-RSH-CAM's share of exact exchange falls from 100% at short range to 8% at long range, which is the inverse of the crystal's electronic permittivity, and is half way between at 0.4 Å. Where a band edge is made of d levels whose shell isn't full, DD-RSH-CAM's gap can be far too wide: by 1 to 3 eV in the monoxides from MnO to NiO (Liu et al., 2020, J. Phys.: Condens. Matter 32, 015502). In our tests it is 0.7 eV too wide in TiO₂, whose shell is empty, and in LiCoO₂, whose cobalt has no moment, it is 6.5 eV where HSE06 gives 4.2.", "A carrier is widely spread in the hybrid. In so small a cell its exchange with itself and the size correction then make its level too deep, so that isn't settled.", "A charge of +1 isn't counted, since its last carriers are probably the band's own, which only so small a cell holds near the defect.", "As the Fermi level rises through the gap, the defect's charge seems to go from +1 to 0, then −1. (+1/0) isn't settled, and came out 0.12 eV above the valence-band top and 1.29 eV below the conduction-band bottom. (0/−1) lies 0.97 eV above the valence-band top and 0.45 eV below the conduction-band bottom.", "Counting from the valence-band top, the study from r²SCAN+rVV10's energies, in HSE06's gap of 1.4 eV, has (0/−1) at 0.88 eV. That puts (0/−1) 0.54 eV below HSE06's conduction-band bottom.", "At a charge of +1, with one unpaired electron and 66% of the atoms' spin on four W, it has 4 Se at 2.51 Å and 2 W at 2.75 Å, where W had 6 Se at 2.53 Å (of which 2 Se are now 3.15 Å away), and lies 0.8 Å off the site. At a charge of 0, it has 4 Se at 2.52 Å and 2 W at 2.76 Å, where W had 6 Se at 2.53 Å (of which 2 Se are now 3.13 Å away), and lies 0.8 Å off the site. At a charge of −1, with one unpaired electron and 74% of the atoms' spin on two W, it has 4 Se at 2.52 Å and 2 W at 2.76 Å, where W had 6 Se at 2.53 Å (of which 2 Se are now 3.13 Å away), and lies 0.8 Å off the site.", "At a charge of +1 a carrier has a wide orbital, which in so small a cell gains up to 0.15 eV too much by exchange with itself, so it may be bound that much less.", "The remaining notes are on the crystal's structure and ground state.", "The crystal's relaxation began in space group Amm2 with 6 atoms in the primitive cell, and ended within 0.03 Å of the higher symmetry of space group P-6m2.", "At its size, the gap in r²SCAN+rVV10 is typically 20 to 40% too narrow, by our tests, and can be under half the real one."]}, "run_times": {"this_property": ["Our DFT code, r²SCAN DFPT permittivity and Born charges with their ground state (6 atoms, 200 k-points, further k-points of its own for the field's response): 37 s on 16 vCPUs (AMD EPYC).", "Our DFT code, RPA@r²SCAN dielectric matrix at one q-point with its ground state (6 atoms, 9 k-points, 1,114 empty bands, 150 eV screening cutoff): 19 s on 16 vCPUs (AMD EPYC).", "Our DFT code, DD-RSH-CAM single point (6 atoms, 128 k-points): 29 s on 16 vCPUs (AMD EPYC).", "Our DFT code, DD-RSH-CAM's screened stand-in single point with band energies (6 atoms, 128 k-points, bands at 4 k-points): 73 s on 16 vCPUs (AMD EPYC).", "Our DFT code, r²SCAN single point, 2 runs (6 atoms): 6 s (96 k-points) and 13 s (363 k-points) on 4 vCPUs (AMD EPYC).", "Our DFT code, r²SCAN single point with band energies, 4 runs (6 atoms): from 12 s (96 k-points, bands at 131 k-points) to 16 s (96 k-points, bands at 56 k-points) on 4 vCPUs (AMD EPYC), summing to 55 s.", "Our DFT code, HSE06 single point with band energies (6 atoms, 128 k-points, bands at 4 k-points): 72 s on 16 vCPUs (AMD EPYC).", "Our DFT code, r²SCAN DFPT Γ-point phonons, permittivity and Born charges with their ground state (6 atoms, 200 k-points, further k-points of its own for the field's response): 44 s on 16 vCPUs (AMD EPYC).", "pydefect, finite-size charge corrections, 20 runs: 2 to 3 s each on 4 vCPUs, summing to 42 s.", "Its runs, timed or not, include those on the perfect crystal, and the semilocal search for the defect's structures."]}}